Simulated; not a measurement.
{"formula": "Na4FeAl3O8", "space_group": "P1", "property": "Bader charges", "method": {"name": "r²SCAN+U (U = 2.5 eV on Fe), with Bader's analysis of the density", "program": "our DFT code", "known_error": "In our tests on over 100 crystals, our DFT code's and VASP's mean charges of an element differed by 0.01 e in the median, and by about 0.3 e at most, in perchlorates, where our DFT code's match a calculation with all the electrons."}, "notes": ["Sites are numbered by element in the order of the structure's list, and are given only where an element's atoms differ by 0.05 e or more.", "A Bader charge is not an oxidation state: in a salt it's usually smaller, and in an alloy it also counts how the atoms share the space.", "Our own script averages the atoms' charges, and gives any maximum of the density on a bond between two like atoms of a non-metal or metalloid to those atoms.", "The remaining notes are on the crystal's structure and ground state.", "In our tests on oxides, the gap in r²SCAN with a U missed measured ones by 0.5 eV on average, and was about as often too wide as too narrow.", "r²SCAN+U can choose the wrong magnetic order, or give one to a crystal that really has none."], "caution": "The crystal's structure or ground state is in some doubt; see the notes after the results.", "values": {"mean_charges_e": {"Na": 0.87, "Fe": 1.81, "Al": 2.56, "O": -1.62}, "charges_of_unlike_sites_e": {"O1": -1.71, "O2": -1.71, "O3": -1.53, "O4": -1.71, "O5": -1.53, "O6": -1.54, "O7": -1.52, "O8": -1.71}, "mean_basin_volumes_Å3": {"Na": 8.7, "Fe": 9.8, "Al": 3.6, "O": 18.3}}, "structure": {"cell": {"a": 5.24, "b": 5.463, "c": 7.051, "alpha": 90.03, "beta": 89.93, "gamma": 89.9}, "sites": [["Na", "1a", 0, 0, 0], ["Na", "1a", 0.0024, 0.4913, 0.2608], ["Na", "1a", 0.4939, 0.8528, 0.7612], ["Na", "1a", 0.4982, 0.3593, 0.512], ["Fe", "1a", 0.4816, 0.864, 0.257], ["Al", "1a", 0.4845, 0.3646, 1.0049], ["Al", "1a", 0.9796, 0.9923, 0.5136], ["Al", "1a", 0.9846, 0.4918, 0.7572], ["O", "1a", 0.0554, 0.3024, 0.5598], ["O", "1a", 0.0585, 0.8014, 0.7073], ["O", "1a", 0.1285, 0.8968, 0.3017], ["O", "1a", 0.1555, 0.3978, 0.9593], ["O", "1a", 0.5575, 0.0519, 0.0404], ["O", "1a", 0.5562, 0.5297, 0.2143], ["O", "1a", 0.6474, 0.9696, 0.4767], ["O", "1a", 0.6558, 0.4687, 0.8066]], "relaxed_in": "r²SCAN+U (U = 2.5 eV on Fe)", "starting_structure": "a calculated one from the Materials Project"}, "ground_state": {"method": "r²SCAN+U", "program": "our DFT code", "energy_above_hull_meV_per_atom": 15, "magnetic_order": "ferromagnetic", "kind_of_order_is_decided_in_this_method": false}, "notes_on_the_results": {"notes": ["The remaining notes are on the crystal's structure and ground state.", "The magnetic order is undecided, since the lowest states are too close to rank with confidence."]}, "run_times": {"this_property": ["Our DFT code, r²SCAN+U single point with Bader charges (16 atoms, 200 k-points, spin-polarised): 46 s on 16 vCPUs (Intel Xeon)."]}}